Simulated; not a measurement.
{"material": "amorphous Al₂SiO₅", "defect": "electrons trapped by the film itself, singly and as a closed-shell pair", "method": "These results are calculated by density functional theory, in the hybrid HSE06 unless a key names another functional. The film is modelled by 6 periodic cells, with no surface, which were chosen from 8 for a low energy, a wide gap and few dangling bonds. First the learned potential PET-MAD-S 1.6 quenched them from the melt at about 70 K/ps, with springs to keep hot anions from pairing. r²SCAN then aged each by keeping whichever of over 100 local disturbances lowered it, and r²SCAN+rVV10 relaxed it to zero stress. Plain r²SCAN then relaxed its atoms once more. Each site is one cell, with the deepest trap that was found in it at each charge. A pair can lie elsewhere than a single carrier, or switch several bonds, so U needn't be one trap's. Our plane-wave PAW DFT code relaxed each charge at fixed volume and spin, first in r²SCAN (500 eV) from distorted starts and from the neighbouring charges' structures, and then in HSE06 (450 eV) from the best of those, at the k-point (¼, ¼, ¼), with Γ too for the band edges. Spin–orbit coupling and zero-point motion are left out. Charged cells have Kumagai and Oba's correction, and vertical levels that of Gake et al., both in our own code, with the film's dielectric constants from perturbation theory in r²SCAN, at Γ in one to three of its cells.", "known_error": "In our tests, mostly on vacancies, H and main-group guests in oxides and nitrides, a site's thermodynamic level in HSE06 moved by 0.05 eV in VASP at the same structures (root mean square), by 0.2 in a cell four times as large, and by 0.2 with 60% more starts, which moved a mean of six sites by 0.1. Most hardly moved, and a few by 1 eV or more. Those starts moved HSE06's vertical levels by 0.4 eV, and formation energies in both HSE06 and r²SCAN by 0.2, apart from two sites in Si₃N₄. Where we compared them, HSE06's gaps of such cells lay from about 1.5 eV under measured ones (SiO₂ and AlN) to about 1 over (Nb₂O₅), so whether a level near an edge is in a real film's gap isn't settled.", "check_against_measurements": "In HSE06, eleven vertical levels in amorphous oxides were 0.9 eV from measured absorption, photoemission and detrapping energies (root mean square), which misses our bar of 0.6, though an absorption also has the attraction that these leave out. The error in a change was 1.2 eV, against 2.1 for predicting none. HSE06's thermodynamic levels in two silicate glasses failed against redox potentials in melts: under 80% of pairs were in order, and changes were worse than predicting none. A melt compensates each charge and these cells don't, and the errors follow the defect's charge, by about 1 eV for each unit.", "warnings": ["Some of these results are doubtful; see the notes after them."], "definitions": "A level is the Fermi level at which two relaxed charges are equal in energy, whatever barrier lies between them. A vertical level keeps the atoms of its first charge, and has no attraction between electron and hole. Each method's edges are its own highest filled and lowest empty levels of the same cell with nothing added. They can be tail states, and they and the film's own traps can lie on the miscoordinated atoms that a fast quench leaves. U is the level at which a charge gains an electron less that at which it loses one. A carrier counts as spread if under about half of it lies in a sphere of 15 atoms' volume. So small a cell can't hold a shallow, hydrogen-like state. A state with no unpaired electron is spin-restricted. Each method has its own state of each charge, which is the lowest that it found, except that one with a spread carrier has to be 0.7 eV lower to count. Charges that weren't tried can be lower, as the film itself can trap further carriers. A bond is any contact within 0.45 Å of the covalent radii's sum that no third atom bridges at over 80°.", "charges_tried": ["0", "−1", "−2"], "sites": 6, "levels": [{"charges": "0/−1", "above_valence_edge_in_hse06_ev": {"mean": 5.71, "standard_deviation": 0.2, "sites": 6}, "below_conduction_edge_in_hse06_ev": {"mean": 0.03, "standard_deviation": 0.15, "sites": 6}, "above_valence_edge_by_site_in_hse06_ev": [5.67, 5.95, 5.96, 5.59, 5.5, 5.58], "above_valence_edge_in_r2scan_ev": {"mean": 4.79, "standard_deviation": 0.2, "sites": 6}, "notes_on_hse06": ["At 3 of the 6 sites it lies above the conduction edge, so charge −1 is at best metastable."]}, {"charges": "−1/−2", "above_valence_edge_in_hse06_ev": {"mean": 4.89, "standard_deviation": 0.46, "sites": 6}, "below_conduction_edge_in_hse06_ev": {"mean": 0.85, "standard_deviation": 0.49, "sites": 6}, "above_valence_edge_by_site_in_hse06_ev": [5.34, 4.7, 4.3, 4.98, 5.46, 4.54], "above_valence_edge_in_r2scan_ev": {"mean": 4.09, "standard_deviation": 0.5, "sites": 6}}, {"charges": "0/−2", "above_valence_edge_in_hse06_ev": {"mean": 5.3, "standard_deviation": 0.18, "sites": 6}, "below_conduction_edge_in_hse06_ev": {"mean": 0.44, "standard_deviation": 0.2, "sites": 6}, "above_valence_edge_by_site_in_hse06_ev": [5.51, 5.33, 5.13, 5.28, 5.48, 5.06], "above_valence_edge_in_r2scan_ev": {"mean": 4.44, "standard_deviation": 0.21, "sites": 6}}], "vertical_levels": [{"from_charge": "−1", "to_charge": "0", "above_valence_edge_in_hse06_ev": {"mean": 3.57, "standard_deviation": 0.38, "sites": 6}, "below_conduction_edge_in_hse06_ev": {"mean": 2.16, "standard_deviation": 0.3, "sites": 6}, "above_valence_edge_by_site_in_hse06_ev": [3.57, 3.89, 3.82, 3.8, 3.5, 2.86]}, {"from_charge": "−1", "to_charge": "−2", "above_valence_edge_in_hse06_ev": {"mean": 6.82, "standard_deviation": 0.04, "sites": 2}, "below_conduction_edge_in_hse06_ev": {"mean": -1.19, "standard_deviation": 0.12, "sites": 2}, "above_valence_edge_by_site_in_hse06_ev": [null, null, null, null, 6.79, 6.84], "notes_on_hse06": ["At 4 of the 6 sites there is no value, as a carrier lay away from the defect, the orbital nearest the gap wasn't the defect's, the changed state wasn't found on it, or a calculation failed. The mean leaves such sites out.", "At 2 of the 6 sites it lies within the conduction band."]}, {"from_charge": "−2", "to_charge": "−1", "above_valence_edge_in_hse06_ev": {"mean": 2.3, "standard_deviation": 0.8, "sites": 5}, "below_conduction_edge_in_hse06_ev": {"mean": 3.41, "standard_deviation": 0.82, "sites": 5}, "above_valence_edge_by_site_in_hse06_ev": [1.52, 2.17, null, 2.14, 3.65, 2.02], "notes_on_hse06": ["At 1 of the 6 sites there is no value, as a carrier lay away from the defect, the orbital nearest the gap wasn't the defect's, the changed state wasn't found on it, or a calculation failed. The mean leaves such sites out."]}], "u_by_charge_in_hse06_ev": {"−1": {"mean": -0.82, "standard_deviation": 0.6, "sites": 6}}, "states_in_hse06": [{"charge": "0", "sites_where_it_is_the_lowest_of_the_charges_tried_somewhere_in_the_gap": 6, "sites_by_unpaired_electrons": {"0": 6}}, {"charge": "−1", "sites_by_where_its_carriers_lie": {"bound": 6}, "sites_where_it_is_the_lowest_of_the_charges_tried_somewhere_in_the_gap": 0, "sites_by_unpaired_electrons": {"1": 6}, "sites_by_element_with_most_spin": {"Al": 5, "Si": 1}}, {"charge": "−2", "sites_by_where_its_carriers_lie": {"bound": 6}, "sites_where_it_is_the_lowest_of_the_charges_tried_somewhere_in_the_gap": 6, "sites_by_unpaired_electrons": {"0": 6}}], "film": {"cells": 6, "atoms_in_a_cell": {"Al": 28, "O": 70, "Si": 14}, "atoms_of_all_its_cells_by_number_of_bonds_in_r2scan": {"Al": {"4": 94, "5": 68, "6": 6}, "O": {"2": 172, "3": 244, "4": 4}, "Si": {"4": 80, "5": 4}}, "density_in_r2scan_rvv10_g_per_cm3": 2.79, "static_dielectric_constant_in_r2scan": 6.5, "electronic_dielectric_constant_in_r2scan": 2.54, "gap_in_hse06_ev": 5.74, "gap_in_r2scan_ev": 4.6}, "notes_on_the_results": {"warnings": ["HSE06 often shares a hole between two O in silica, as at five of our six sites of Al there, where spin resonance finds it on one."]}, "run_times": ["a batch of r²SCAN relaxations in our DFT code, 71 runs (112 atoms): 11 to 747 s each on 16 vCPUs (AMD EPYC).", "a batch of r²SCAN single points in our DFT code, 6 runs (112 atoms): 9 to 12 s each on 16 vCPUs (AMD EPYC).", "a batch of HSE06 relaxations in our DFT code, 24 runs (112 atoms): 55 to 1,697 s each on 16 vCPUs (AMD EPYC).", "a batch of HSE06 single points in our DFT code, 12 runs (112 atoms): 20 to 347 s each on 16 vCPUs (AMD EPYC)."]}